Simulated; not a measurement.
{"formula": "Sr2PtGa", "space_group": "R3m", "property": "electric field gradients and quadrupole couplings", "method": {"name": "r²SCAN+rVV10", "program": "dft", "known_error": "These runs use's own PAW data, which differ from the ground state's."}, "notes": ["The gradients are for atoms at rest. Vzz is the tensor's principal value of largest size. A coupling is the size of eQVzz/h, for the isotope's tabulated quadrupole moment Q (Stone, IAEA, INDC(NDS)-0833, 2021). A site's number counts its element's sites in the structure's order.", "Spin–orbit coupling is left out, which can move the gradients at and beside Pt. In our tests it moved some heavy elements' by next to nothing, and Bi's in Bi₂Se₃ by over half.", "We haven't compared a gradient at Pt with measurement, so the known error doesn't cover it."], "caution": "Some of these results are doubtful; see the notes after them.", "values": {"sites": {"Sr1": {"Vzz_1e21_V_per_m2": -1.06, "asymmetry": 0.0, "isotope": "87Sr", "quadrupole_coupling_size_MHz": 7.79, "highest_NQR_line_MHz": 1.3}, "Sr2": {"Vzz_1e21_V_per_m2": -0.86, "asymmetry": 0.0, "isotope": "87Sr", "quadrupole_coupling_size_MHz": 6.35, "highest_NQR_line_MHz": 1.06}, "Pt": {"Vzz_1e21_V_per_m2": 26.0, "asymmetry": 0.0, "Vzz_axis": "along c"}, "Ga": {"Vzz_1e21_V_per_m2": 11.5, "asymmetry": 0.0, "isotope": "69Ga", "quadrupole_coupling_size_MHz": 47.4, "highest_NQR_line_MHz": 23.7}}}, "structure": {"cell": {"a": 4.386, "c": 23.987}, "sites": [["Sr", "3a", 0, 0, 0], ["Sr", "3a", 0, 0, 0.1687], ["Pt", "3a", 0, 0, 0.4176], ["Ga", "3a", 0, 0, 0.751]], "relaxed_in": "r²SCAN+rVV10", "starting_structure": "a calculated one from the Alexandria database"}, "ground_state": {"method": "r²SCAN+rVV10", "program": "dft", "energy_above_hull_meV_per_atom": 22, "magnetic_order": "none"}, "notes_on_the_results": {"notes": ["By Löwdin's projections in the DFT code, Pt's d orbitals hold 9.07 electrons, and dxy + dx²−y² − (dxz + dyz)/2 − dz² is −0.08, with z along the axis of Vzz. These counts move charge from anions to cations, so they compare only between sites with like neighbours, and to about 0.03 electron. A positive imbalance makes Vzz more positive, but uneven p orbitals, which aren't counted, often outweigh it.", "The gradient at Pt is what is left of large parts that cancel.", "At Sr1, Sr2 and Ga, a coarser mesh of k-points may change the gradient by up to a quarter, or by 0.04 × 10²¹ V/m² where it is small."]}, "run_times": {"this_property": ["r²SCAN+rVV10 single point with electric field gradients (4 atoms, 8,788 k-points): 1.9 min on 4 vCPUs (Intel Xeon).", "r²SCAN+rVV10 single point with electric field gradients on a coarser k-mesh as a check (4 atoms, 3,200 k-points): 58 s on 4 vCPUs (Intel Xeon).", "r²SCAN+rVV10 single point (4 atoms, 1,728 k-points): 32 s on 4 vCPUs (AMD EPYC).", "Together these used 14 vCPU-minutes."]}}